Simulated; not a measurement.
{"series": "N (between the sites) paired with another guest in Rh", "what_changes": "the other guest", "about": "These values are gathered from the members' own records, and the series may have further members that aren't given here. A pair of members is compared in the methods that have both. The methods disagree on it if two put it in opposite orders, each by more than any stated margin, and it's otherwise too close to tell if one is within that margin. Signs are counted likewise. A percentage is null where the mean size is within the margin. Agreement between methods doesn't show that they're right.", "quantities": [{"quantity": "the greatest binding energy among the forms calculated, positive where the two attract, in eV", "methods_and_checks": ["Plane-wave PAW DFT in VASP 6.6.1, at 0 K and with no zero-point energy, in one periodic supercell of the ideal crystal. The learned potential PET-MAD proposed starts, and r²SCAN relaxed them. PBEsol and RPBE are single points on those structures, scaled to each one's own volume, and might themselves prefer others. All three share r²SCAN's corrections for a denser k-mesh and for elastic images. Against five measured pairs of substitutional metals in Cu and Ag, r²SCAN's mean error is 0.03 eV (29%), and it missed our mark on their differences, so close members may be out of order. It binds six measured pairs with interstitial guests in Nb and Ta 8 to 80% too weakly, which met our mark for two interstitials, and missed it for an interstitial with a substitutional guest. Compounds haven't been checked. In three tests in Al and Cu, a larger cell moved r²SCAN's values by 0.001 to 0.08 eV (2 to 60%)."], "members": [{"member": "Al (in place of Rh)", "note": "r²SCAN's are 3.38 Å apart.", "r²SCAN": 0.117, "PBEsol": 0.134, "RPBE": 0.121}, {"member": "C (between the sites)", "note": "r²SCAN's are 4.67 Å apart.", "r²SCAN": -0.026, "PBEsol": -0.027, "RPBE": -0.017}, {"member": "Cu (in place of Rh)", "note": "r²SCAN's are 3.32 Å apart.", "r²SCAN": 0.176, "PBEsol": 0.18, "RPBE": 0.167}, {"member": "H (between the sites)", "note": "r²SCAN's are 4.66 Å apart.", "r²SCAN": -0.016, "PBEsol": -0.016, "RPBE": -0.012}, {"member": "N (between the sites)", "note": "r²SCAN's are 4.66 Å apart.", "r²SCAN": -0.019, "PBEsol": -0.021, "RPBE": -0.012}, {"member": "O (between the sites)", "note": "r²SCAN's are 3.20 Å apart.", "r²SCAN": 0.213, "PBEsol": 0.041, "RPBE": 0.178}, {"member": "Ti (in place of Rh)", "note": "r²SCAN's are 2.03 Å apart. Its own record lists doubts.", "r²SCAN": 0.376, "PBEsol": 0.406, "RPBE": 0.355}], "agreement": {"margin": 0.02, "all methods": {"on_each_member's_sign": {"agree": 4, "disagree": 0, "too_close_to_tell": 3}, "on_each_pair's_order": {"agree": 16, "disagree": 2, "too_close_to_tell": 3}}, "PBEsol against r²SCAN": {"on_each_member's_sign": {"agree": 5, "disagree": 0, "too_close_to_tell": 2}, "on_each_pair's_order": {"agree": 16, "disagree": 2, "too_close_to_tell": 3}, "mean_difference": -0.0177, "mean_absolute_difference_as_percent_of_the_mean_size": 24.0, "mean_absolute_difference_in_changes_between_members_as_percent_of_their_mean_size": 34.9}, "RPBE against r²SCAN": {"on_each_member's_sign": {"agree": 4, "disagree": 0, "too_close_to_tell": 3}, "on_each_pair's_order": {"agree": 17, "disagree": 0, "too_close_to_tell": 4}, "mean_difference": -0.00586, "mean_absolute_difference_as_percent_of_the_mean_size": 9.4, "mean_absolute_difference_in_changes_between_members_as_percent_of_their_mean_size": 10.8}}}, {"quantity": "the binding energy of the closest form calculated (r²SCAN's lowest of any within 0.15 Å of the least distance), positive where the two attract, in eV", "methods_and_checks": ["Plane-wave PAW DFT in VASP 6.6.1, at 0 K and with no zero-point energy, in one periodic supercell of the ideal crystal. The learned potential PET-MAD proposed starts, and r²SCAN relaxed them. PBEsol and RPBE are single points on those structures, scaled to each one's own volume, and might themselves prefer others. All three share r²SCAN's corrections for a denser k-mesh and for elastic images. Against five measured pairs of substitutional metals in Cu and Ag, r²SCAN's mean error is 0.03 eV (29%), and it missed our mark on their differences, so close members may be out of order. It binds six measured pairs with interstitial guests in Nb and Ta 8 to 80% too weakly, which met our mark for two interstitials, and missed it for an interstitial with a substitutional guest. Compounds haven't been checked. In three tests in Al and Cu, a larger cell moved r²SCAN's values by 0.001 to 0.08 eV (2 to 60%)."], "members": [{"member": "Al (in place of Rh)", "note": "r²SCAN's are 2.08 Å apart.", "r²SCAN": -0.122, "PBEsol": -0.106, "RPBE": -0.121}, {"member": "C (between the sites)", "note": "r²SCAN's are 2.88 Å apart.", "r²SCAN": -0.201, "PBEsol": -0.227, "RPBE": -0.201}, {"member": "Cu (in place of Rh)", "note": "r²SCAN's are 2.03 Å apart.", "r²SCAN": 0.174, "PBEsol": 0.149, "RPBE": 0.126}, {"member": "H (between the sites)", "note": "r²SCAN's are 2.80 Å apart.", "r²SCAN": -0.032, "PBEsol": -0.036, "RPBE": -0.031}, {"member": "N (between the sites)", "note": "r²SCAN's are 2.88 Å apart.", "r²SCAN": -0.207, "PBEsol": -0.246, "RPBE": -0.212}, {"member": "O (between the sites)", "note": "r²SCAN's are 2.30 Å apart.", "r²SCAN": -1.064, "PBEsol": -1.149, "RPBE": -0.949}, {"member": "Ti (in place of Rh)", "note": "r²SCAN's are 2.03 Å apart. Its own record lists doubts.", "r²SCAN": 0.376, "PBEsol": 0.406, "RPBE": 0.355}], "agreement": {"margin": 0.02, "all methods": {"on_each_member's_sign": {"agree": 7, "disagree": 0}, "on_each_pair's_order": {"agree": 20, "disagree": 0, "too_close_to_tell": 1}}, "PBEsol against r²SCAN": {"on_each_member's_sign": {"agree": 7, "disagree": 0}, "on_each_pair's_order": {"agree": 20, "disagree": 0, "too_close_to_tell": 1}, "mean_difference": -0.019, "mean_absolute_difference_as_percent_of_the_mean_size": 10.3, "mean_absolute_difference_in_changes_between_members_as_percent_of_their_mean_size": 9.1}, "RPBE against r²SCAN": {"on_each_member's_sign": {"agree": 7, "disagree": 0}, "on_each_pair's_order": {"agree": 20, "disagree": 0, "too_close_to_tell": 1}, "mean_difference": 0.00614, "mean_absolute_difference_as_percent_of_the_mean_size": 8.8, "mean_absolute_difference_in_changes_between_members_as_percent_of_their_mean_size": 10.3}}}]}